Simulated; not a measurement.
{"formula": "K2PmTbO4", "space_group": "P2/m", "property": "relaxed structure and formation energy", "method": {"name": "r²SCAN", "program": "our DFT code", "known_error": "On compounds of trivalent lanthanides with 4f in the core in our tests, it missed measured volumes by 1.5% and five formation enthalpies by 0.1 eV per atom on average. Its competing phases and elements may have used any of our builds. Put on one zero, their energies agreed within 0.13 meV per atom in nine of ten, but about one magnetic run in fifty ended in another state."}, "notes": ["A learned potential took the relaxation's first steps, and DFT finished it. No distortion of lower symmetry was looked for, except any that an order of spins or orbitals brings, so the crystal may be unstable against one.", "The hull is built from a list of measured and predicted phases of these elements, in the same method. Most of those were relaxed by a learned potential and then loosely by DFT, which in a few left the potential's cell as it was.", "The density takes Pm's mass number as 145.", "A label such as K1 counts that element's sites, in the structure's order.", "The formation energy is relative to bcc K, double hcp Pm, hcp Tb (taken without spin, though weak 5d moments would lower that metal by about 20 meV per atom in r²SCAN with 4f frozen) and O₂ molecules.", "Our list of phases has no other structure of this formula, so none was compared.", "Pm and Tb are calculated as trivalent, with their 4f electrons held in the core, so those moments and levels are left out. Their PAW files are pslibrary's, regenerated with an added f projector that was set by agreement with VASP.", "Holding 4f in the core leaves false steps in formation energy from one lanthanide to the next. In our tests against measurement, and relative to La₂O₃, the sesquioxides in plain r²SCAN are bound too weakly by 0.4 eV for each Pr, 0.25 for Nd and 0.1 for Sm, and too strongly by up to 0.1 for Tb to Er and 0.2 for Tm. Gd's and Lu's, with 4f in the valence, are 0.15 and 0.2 too weak on that scale. The steps are smaller in alloys. The energy above the hull mostly cancels these steps. A frozen 4f shell overstates the lanthanides' contraction. In our r²SCAN tests against measured cells, insulators' volumes were typically 2% too large with Pr or Nd and 1 to 2% too small with Dy to Tm, against 0.5% too large with Y, La or Lu. Tb's filled 4f level can really lie above the anions' bands, and narrow the gap greatly. Tb₂O₃'s measured optical gap is 3.8 eV (quoted by Gillen et al., arXiv:1208.0503), while in our test HSE06 gave 5.1 with Tb's 4f shell frozen.", "Promethium has no stable isotope, so this crystal is radioactive.", "The gap in r²SCAN is usually too narrow, unless a real 4f level lies inside it."], "values": {"formation_energy_eV_per_atom": -2.937, "energy_above_hull_meV_per_atom": 5, "band_gap_eV": 4.24, "gap_is_direct": false, "least_direct_gap_eV": 4.27, "density_g_per_cm3": 5.51, "volume_Å3_per_atom": 16.81, "magnetic_order_without_4f_moments": "none", "dimensions_of_bonding": 3, "is_polar": false, "nearest_neighbours_Å": {"Tb–O": 2.32, "Pm–O": 2.38, "K–O": 2.79}, "neighbours": {"K1": "6 O (4 at 2.83 and 2 at 2.84 Å) [KO₆ octahedron, angles 77 to 103°]", "K2": "6 O at 2.79 Å [KO₆ octahedron, angles 77 to 103°]", "Pm": "6 O (4 at 2.38 and 2 at 2.39 Å) [PmO₆ octahedron, angles 82 to 98°]", "Tb": "6 O (2 at 2.32 and 4 at 2.34 Å) [TbO₆ octahedron, angles 82 to 98°]", "O1": "1 Tb at 2.32 Å, 2 Pm at 2.38 Å and 3 K (2 at 2.79 and 1 at 2.84 Å)", "O2": "2 Tb at 2.34 Å, 1 Pm at 2.39 Å and 3 K (1 at 2.79 and 2 at 2.83 Å)"}, "shortest_distances_of_other_pairs_Å": {"K–K": 3.53, "Pm–Pm": 3.53, "Tb–Tb": 3.53, "Pm–Tb": 3.53, "K–Pm": 3.72, "K–Tb": 3.72}, "lowest_mixture_of_other_formulas": [{"formula": "KPmO2", "space_group": "R-3m", "share_of_atoms": 0.5, "formation_energy_eV_per_atom": -2.874, "structure_is_by_analogy": true}, {"formula": "KTbO2", "space_group": "R-3m", "share_of_atoms": 0.5, "formation_energy_eV_per_atom": -3.01, "structure_is_by_analogy": true}], "energy_above_that_mixture_meV_per_atom": 5}, "structure": {"cell": {"a": 6.122, "b": 3.533, "c": 6.544, "beta": 108.16}, "sites": [["K", "1a", 0, 0, 0], ["K", "1e", 0.5, 0.5, 0], ["Pm", "1f", 0, 0.5, 0.5], ["Tb", "1g", 0.5, 0, 0.5], ["O", "2m", 0.2368, 0, 0.6904], ["O", "2n", 0.2767, 0.5, 0.3114]], "relaxed_in": "r²SCAN", "before_relaxation": {"source": "a calculated one from the Alexandria database", "space_group": "P2/m", "cell": {"a": 6.164, "b": 3.559, "c": 6.611, "beta": 108.08}, "sites": [["K", "1a", 0, 0, 0], ["K", "1e", 0.5, 0.5, 0], ["Pm", "1f", 0, 0.5, 0.5], ["Tb", "1g", 0.5, 0, 0.5], ["O", "2m", 0.2355, 0, 0.6887], ["O", "2n", 0.2764, 0.5, 0.3128]]}}, "notes_on_the_results": {"notes": ["Through its 6 O, Pm shares edges with 2 Pm and 4 Tb. Through its 6 O, Tb shares edges with 4 Pm and 2 Tb. That count leaves out K.", "No moments survive from a start with parallel spins.", "The band gap is indirect, from Γ to the zone-boundary point k = (0.5, 0.5, −0.5). The least direct gap lies at Γ. Here k is in the reciprocal axes of the conventional cell."]}, "run_times": {"relaxation_and_ground_state": ["The learned potential PET-OMat, first guess at the structure, which DFT may not use (8 atoms): 9 s on 4 vCPUs (Intel Xeon).", "Our DFT code, r²SCAN single point, 2 runs (8 atoms): 8 s (72 k-points, spin-polarised) and 11 s (280 k-points) on 4 vCPUs (Intel Xeon).", "Our DFT code, r²SCAN relaxation (8 atoms, 72 k-points, 5 steps): 17 s on 4 vCPUs (Intel Xeon).", "Our DFT code, r²SCAN single point with band energies, 2 runs (8 atoms, 72 k-points): 7 s (bands at 10 k-points) and 10 s (bands at 137 k-points) on 4 vCPUs (Intel Xeon).", "Together these used 4.1 vCPU-minutes."]}}